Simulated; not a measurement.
{"fragment": "Ru(EtCp)2", "formula": "RuC14H18", "covered_by": "Ru*, 36 in the cell, or 22.3 a nm²", "abbreviations": {"EtCp": "ethylcyclopentadienyl, C7H9"}, "face": "RuAl(100)", "about": "Part of a network of reactions for the thermal atomic layer deposition of RuAl on itself. The slab was cut from the crystal at rev-vdW-DF2's lattice (a = 2.993 Å), and is 8.8 Å thick, with its lowest 57% of atoms held and Al outermost. In rev-vdW-DF2 it had the lowest surface energy of 8 endings of 5 low-index faces that aren't polar, each in its smallest cell, at chemical potentials midway between those of the film's equilibria with its two neighbouring solids. In rev-vdW-DF2's tests of this slab with Cl, CO and an adatom, a finer k-mesh than the energies' moved an energy of adsorption by up to 0.02 eV (0.9%), a wider cell (where the site was the same) by 0.02 eV (0.9%), and more held layers by 0.02 eV (1.2%), where the percentages are of those energies' mean size.", "method": "Plane-wave PAW DFT in our DFT code. rev-vdW-DF2 made the structures and vibrations, from starts that learned potentials proposed, and r²SCAN+rVV10, optB88-vdW and RPBE are single points on those structures. optB88-vdW is close kin to rev-vdW-DF2, so their agreement shows little. RPBE has no dispersion, so it binds large fragments too weakly, to the slab and to each other. A star marks what is adsorbed. Energies are electronic, with no zero-point energy unless they say so. PET-MAD ran with D3 dispersion. The slab is Al72Ru54, with its lowest 72 atoms held, in a cell of 1.61 nm² by 30 Å, with a dipole correction. Its k-mesh is 2×2 shifted for structures and 3×3 for energies, which are extrapolated from a Gaussian smearing of 0.2 eV. Each energy had a search for lower electronic states. rev-vdW-DF2's also tested for a magnet, and the other methods have spin only where it found one. In a bond or a structure the slab's atoms are marked (s) and the layer's (l), and z is from the slab's highest atom under the layer alone. Atoms count as bonded within 1.22 times the sum of their covalent radii plus 0.1 Å, and hollows of different stacking aren't told apart. Wavenumbers are with the slab held still, so by the reduced mass the stretch of a bond to one of its atoms is too low, by up to about half where that atom is much the lighter. The layer is held still too, so the stretch of a heavy atom's bond to one of its light atoms can be several times too low. The layer serves as the surface. Its atoms stay near their places in the lowest arrangement found in which all touch the slab, and none of the slab's moves by over about 1.8 Å. Each energy is taken against that layer alone. Whatever the equation names is added to the whole layer. Whether such a layer would form, or last at a process's temperature, isn't tested here.", "the_layer_alone_in_rev-vdW-DF2": {"copies_by_their_bonds": {"Ru to 4 Al and 1 Ru": 18, "Ru to 1 Al": 10, "no bond to the slab": 8}, "contacts_of_bonding_length_between_copies": {"Ru–Ru": 124}}, "known_errors": ["Against 9 binding energies of H, O and small molecules on Ru, Rh and Ir, derived from measurements, the mean absolute error was 0.33 eV (29% of the mean size) in rev-vdW-DF2, 0.49 (43%) in r²SCAN+rVV10, 0.33 (29%) in optB88-vdW and 0.29 (25%) in RPBE. In rev-vdW-DF2, all of them were too strong. RPBE's error is mostly that of NH₃ and two alkanes, which it binds too weakly or not at all. In rev-vdW-DF2, 7 differences between them of over 0.2 eV (0.61 on average) were 25% off, and 100% had the right sign. So rev-vdW-DF2 missed our pass mark (0.2 eV and 25%, with differences under 50% off and 85% right in sign). Trends between faces are barely tested. No measured case had a halogen, a precursor or a large ligand, or was on Mo or a compound.", "In all 26 whole reactions that were checked against tabulated enthalpies (of metal halides, carbonyls and RuO₄), all four methods put the way from the gaseous precursor to the film too far uphill, by a mean 1.6 to 1.9 eV a molecule (47% to 57% of the mean size). Their spread doesn't show this error, and how it's shared among the steps is unknown.", "That check is of clean faces. Among spectators only two values were checked, water's binding among O on Ru and CO's barrier to burning among O on Rh (with 0.44 of a layer, against the measured 0.5), and the mean absolute error was 0.18 eV (20% of the mean size) in rev-vdW-DF2, 0.33 (37%) in r²SCAN+rVV10, 0.18 (21%) in optB88-vdW and 0.27 (30%) in RPBE. These are too few for a pass.", "A lower arrangement may exist. A fragment that is no step's reactant has seldom had such a start.", "Of 161 random states and tops on covered faces, a search twice as long from another seed found one lower by over 0.1 eV for 29 (18%), by 1.12 eV at most, and only a higher one for 25. It found one for 1 of the 2 that had none.", "In 14 random cases with no spin in the narrower cells, VASP's r²SCAN+rVV10 gave the saddles' heights over their two ends within 0.008 eV of this program's on average (1.0% of their mean size), and 0.04 eV at worst."], "search": "The learned potential PET-MAD relaxed 112 starts, and then 96 changes to the lowest. The starts brought the free molecule down onto the layer, so a lower form may lie behind a barrier. Another learned potential relaxed the lowest again, with more starts. DFT relaxed 5 of the proposed structures. The given state is from one that was taken from the path of a step.", "reaction": "Ru(EtCp)2(g) → Ru(EtCp)2*", "its_energy_eV": {"covered": {"r²SCAN+rVV10": -5.29, "optB88-vdW": -5.12, "RPBE": -2.03, "signs": "agree"}, "clean": {"rev-vdW-DF2": -0.75, "r²SCAN+rVV10": -0.79, "optB88-vdW": -0.88, "RPBE": 0.29}}, "rise_from_the_clean_face_eV": {"rev-vdW-DF2": -4.6, "r²SCAN+rVV10": -4.5, "optB88-vdW": -4.24, "RPBE": -2.32, "range": "2.28 eV, 58% of their mean size (0.36 eV without RPBE)", "signs": "agree"}, "in_rev-vdW-DF2": {"bonded": "Ru to 5 Ru; C to 1 Ru (×9); H to 1 Ru", "bonded_on_the_clean_face": "no bond to the slab", "bonds_to_the_slab_Å": {"Ru1–Ru(l)": [2.47, 2.5, 2.54, 2.59, 2.71], "C6–Ru(l)": [2.41], "H7–Ru(l)": [1.91], "C9–Ru(l)": [2.16], "C10–Ru(l)": [2.18], "C14–Ru(l)": [2.18], "C16–Ru(l)": [2.14], "C25–Ru(l)": [2.3], "C28–Ru(l)": [2.26], "C30–Ru(l)": [2.1], "C32–Ru(l)": [2.17]}, "own_bonds_Å": {"C2–C6": 1.52, "C6–H7": 1.19, "C6–C9": 1.5, "C9–C10": 1.49, "Ru1–C12": 2.11, "C10–C12": 1.5, "C12–C14": 1.5, "C9–C16": 1.49, "C14–C16": 1.5, "C18–C22": 1.53, "C22–C25": 1.52, "Ru1–C26": 2.04, "C25–C26": 1.51, "C26–C28": 1.5, "C28–C30": 1.5, "C25–C32": 1.51, "C30–C32": 1.5}, "bader_charge_e": -0.89, "bader_charges_e": {"Ru1": 0.28, "C2": 0.03, "C6": -0.01, "C9": -0.12, "C10": -0.14, "C12": -0.14, "C14": -0.14, "C16": -0.15, "C18": 0.01, "C22": 0.06, "C25": -0.13, "C26": -0.15, "C28": -0.14, "C30": -0.15, "C32": -0.15}, "work_function_eV": {"the_layer_alone": 5.03, "with_it": 4.12}, "moment_of_the_cell_μB": {"the_layer_alone": 4.89, "with_it": 2.58}, "wavenumbers_cm-1": "62 81 96 101 110 130 132 150 157 160 191 203 217 221 251 252 284 320 358 360 396 398 412 463 473 546 560 580 585 606 643 705 713 725 746 757 776 789 799 822 836 870 876 884 889 897 919 922 934 940 954 988 994 1010 1026 1042 1042 1079 1092 1124 1141 1168 1174 1179 1186 1197 1226 1241 1246 1254 1282 1308 1313 1357 1358 1413 1429 1432 1434 1442 1528 2013 2862 2899 2920 2926 2929 2930 2931 2935 2941 2958 2968 2996 2997 3012 3017 3018 3025"}, "notes": ["Ru(EtCp)2* is bound differently on the clean face (no bond to the slab), so the two faces' values are of unlike states."], "doubts": ["Some of these results are doubtful; see the notes after them."], "notes_on_the_results": {"doubts": ["Ru(EtCp)2* has a moment in r²SCAN+rVV10 that differs from rev-vdW-DF2's by over 2 μB, so that energy may include the slab's own magnetism.", "Ru(EtCp)2* has a ring that lies on the surface, and holds its Ru by only one carbon, so it's well on the way to splitting.", "On PET-MAD 19 of 112 starts of Ru(EtCp)2* broke up, so it may split as it lands. Its state is only the lowest that stayed whole.", "The layer alone has a moment in r²SCAN+rVV10 and RPBE that differs from rev-vdW-DF2's by over 2 μB, so that energy may include the slab's own magnetism."]}, "run_times": ["a search for a fragment's layers with the learned potential PET-MAD (164 atoms): 3,886 s on 16 vCPUs (AMD EPYC).", "anneals by molecular dynamics, and relaxations with a learned potential, and not DFT (162 atoms): 92 s on one shared H100.", "relaxations with a learned potential, and not DFT, 2 runs (162 to 195 atoms): 1 to 41 s each on one shared H100.", "rev-vdW-DF2 relaxation of a slab in our DFT code, 9 runs (162 to 195 atoms): 983 to 5,942 s each on 16 vCPUs (AMD EPYC, Intel Xeon).", "rev-vdW-DF2 single point on a slab in our DFT code, with a search for lower electronic states, 3 runs (162 to 195 atoms): 1,810 to 6,547 s each on 32 vCPUs (Intel Xeon).", "a search for a fragment's poses with the learned potential PET-MAD (195 atoms): 4,506 s on 16 vCPUs (Intel Xeon).", "r²SCAN+rVV10 single point on a slab in our DFT code, with a search for lower electronic states, 2 runs (162 to 195 atoms): 793 to 1,366 s each on 32 vCPUs (AMD EPYC).", "optB88-vdW single point on a slab in our DFT code, with a search for lower electronic states, 2 runs (162 to 195 atoms): 357 to 394 s each on 32 vCPUs (AMD EPYC).", "RPBE single point on a slab in our DFT code, with a search for lower electronic states, 2 runs (162 to 195 atoms): 288 to 292 s each on 32 vCPUs (AMD EPYC).", "rev-vdW-DF2 single point on a slab in our DFT code, with a search for lower electronic states (162 atoms): 804 s on 16 vCPUs (Intel Xeon).", "rev-vdW-DF2 force constants of an adsorbate by finite differences in our DFT code, 6 runs (195 atoms): 2,661 to 6,963 s each on 16 vCPUs (AMD EPYC, Intel Xeon)."]}